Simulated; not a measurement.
{"formula": "YScMg2Ag4", "space_group": "R-3m", "property": "orbital make-up of the electronic states", "method": {"name": "r²SCAN, with Löwdin's projections of the states", "program": "our DFT code", "known_error": "In our tests on 61 crystals, our DFT code and VASP agreed within 0.05 eV on a centre and 1 point on a share nine times in ten, but another choice of orbitals often changes a share by 10 to 60% of itself, and typically moves a centre by 0.1 eV, or by 0.3 for an early metal's d and 0.7 for a metal's p."}, "notes": ["Our DFT code projects the states on free atoms' orbitals, made orthogonal by Löwdin's method, and our own script averages over energy, so counts and shares are approximate.", "A shell's centre is the mean energy of the middle 80% of its filled states, over all its element's atoms, and its marks are the means around their 10% and 90% points. Its count includes its share of the bonds, so a formally empty shell has one too.", "Energies are from the Fermi level, and states are counted down to −12 eV, or −17 for Y 4d and Sc 3d. A shell may have gaps between its marks, so its centre is a mean and needn't be a level. Weight in a distant band can pull a mark far out, and the centre too.", "Densities of states are of both spins, and are converged to about 5%, except beside narrow peaks and in dips. Those at the Fermi level are averaged over about 0.1 eV, so beside a steep edge they take in its tail.", "The rest of the states lies in shells that aren't named, such as most elements' outer s, or in no orbital, as between the atoms. Most metals' empty p shells aren't projected on, so their neighbours' counts and shares take in part of that weight.", "The d shells of Y and Sc are wide enough to take in part of the neighbours' states, so their weight in the filled states and at the Fermi level can be too high."], "structure": {"cell": {"a": 4.816, "c": 23.899}, "sites": [["Y", "3a", 0, 0, 0], ["Sc", "3b", 0, 0, 0.5], ["Mg", "6c", 0, 0, 0.2478], ["Ag", "6c", 0, 0, 0.1278], ["Ag", "6c", 0, 0, 0.3806]], "relaxed_in": "r²SCAN", "starting_structure": "a calculated one from the Alexandria database"}, "values": {"filled_shells": {"Y 4d": {"electrons_per_atom": 2.5, "centre_eV": -1.93, "lower_mark_eV": -5.5, "upper_mark_eV": -0.2}, "Sc 3d": {"electrons_per_atom": 2.0, "centre_eV": -1.66, "lower_mark_eV": -5.4, "upper_mark_eV": -0.1}, "Ag 4d": {"electrons_per_atom": 9.8, "centre_eV": -5.23, "lower_mark_eV": -5.7, "upper_mark_eV": -4.6}}, "states_at_the_fermi_level_per_eV_per_atom": 0.63, "mean_states_per_eV_per_atom_in_ranges_from_the_fermi_level": {"−1.5 to 0 eV": 0.45, "−0.3 to 0 eV": 0.64, "0 to 0.3 eV": 0.63, "0 to 1.5 eV": 0.45}, "shares_at_the_fermi_level_percent": {"Sc 3d": 32, "Y 4d": 26, "Ag 4d": 4, "the rest": 37}, "states_at_the_fermi_level_per_eV_per_atom_of_its_element": {"Y 4d": 1.34, "Sc 3d": 1.62, "Ag 4d": 0.055}}, "ground_state": {"method": "r²SCAN", "program": "our DFT code", "energy_above_hull_meV_per_atom": 4, "magnetic_order": "none"}, "notes_on_the_results": {"notes": ["Within 1.5 eV of the Fermi level the density of states, per eV and atom and averaged over about 0.1 eV, is highest (0.67) at +0.25 eV. It stays above half of that from −1.03 to +0.62 eV. Within 1.5 eV of the Fermi level it is lowest (0.25) at +0.80 eV."]}, "run_times": {"this_property": ["Our DFT code, r²SCAN single point with density of states (8 atoms, 9×9×9 k-mesh, 16×16×16 k-mesh for the density of states): 22 s on 16 vCPUs (AMD EPYC)."]}}